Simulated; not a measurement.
{"formula": "BaSrNCl", "space_group": "R-3m", "property": "effective masses", "method": {"name": "r²SCAN+rVV10 without spin–orbit coupling or phonons, as the bare bands' conductivity masses, averaged over each edge's carriers at 300 K", "program": "The DFT code and BoltzTraP2 26.3.1", "known_error": "We have no test on bands as narrow as its holes', whose masses depend strongly on the functional, and whose real carriers often hop as small polarons, while in our tests the electrons' masses of 12 semiconductors were 8% off HSE06's."}, "notes": ["A carrier's mass is the harmonic mean over directions.", "The distance to the next band is the least at one k-point, among the states within 0.1 eV of the edge.", "Coordinates of k are in the reciprocal axes of the conventional cell.", "The remaining notes are on the crystal's structure and ground state.", "The gap in r²SCAN+rVV10 is typically 20 to 30% too narrow, by our tests."], "values": {"electron_mass_mₑ": 0.57, "electron_masses_by_direction_mₑ": {"in the ab plane": 0.56, "along c": 0.6}, "electron_density_of_states_mass_mₑ": 1.3, "effective_density_of_conduction_states_at_300_K_per_cm3": 3.8e+19, "conduction_bottom_at": "zone-boundary point k = (0, 0.5, 1)", "distance_to_the_next_conduction_band_eV": 0.43, "hole_mass_mₑ": 7.5, "hole_masses_by_direction_mₑ": {"in the ab plane": 5.4, "along c": 36}, "hole_density_of_states_mass_mₑ": 12, "effective_density_of_valence_states_at_300_K_per_cm3": 9.9e+20, "valence_top_at": "zone-boundary point k = (0, 0.5, 1)", "distance_to_the_next_valence_band_eV": 0.01}, "structure": {"cell": {"a": 3.963, "c": 43.851}, "sites": [["Ba", "6c", 0, 0, 0.1126], ["Sr", "6c", 0, 0, 0.3817], ["N", "6c", 0, 0, 0.255], ["Cl", "3a", 0, 0, 0], ["Cl", "3b", 0, 0, 0.5]], "relaxed_in": "r²SCAN+rVV10", "starting_structure": "a calculated one, made by putting other elements into a structure from the Materials Project or the Crystallography Open Database and relaxing it with the learned potential PET-OMat"}, "ground_state": {"method": "r²SCAN+rVV10", "program": "dft", "energy_above_hull_meV_per_atom": 9, "magnetic_order": "none"}, "run_times": {"this_property": ["r²SCAN+rVV10 single point with band energies, 2 runs (8 atoms, 64 k-points): 10 s (bands at 71 k-points) and 11 s (bands at 33 k-points) on 4 vCPUs (Intel Xeon).", "r²SCAN+rVV10 single point with band energies, 4 runs (8 atoms, 64 k-points): from 5 s (bands at 163 k-points) to 12 s (bands at 320 k-points) on 16 vCPUs (Intel Xeon), summing to 34 s.", "BoltzTraP2, band interpolation and Boltzmann transport (8 atoms, 8 bands, 494 irreducible k-points): 17 s on 4 vCPUs (AMD EPYC).", "Together these used 12 vCPU-minutes."]}}